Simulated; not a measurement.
{"formula": "Nb2MoCr", "space_group": "P4/mmm", "property": "magnetic moments under pressure", "method": {"name": "r²SCAN, from cells of slightly less and more volume with the shape and atoms relaxed, at 0 K", "program": "dft", "known_error": "In our tests of r²SCAN on three strongly magnetic metals, the net moment's fall with pressure was within 12% of the measured one in two of them, but three times too small in YFe₂, and in 29 crystals whose d ln m/d ln V was 1 or more, another meta-GGA found no magnetic order in half, and typically differed by a factor of two in the rest."}, "notes": ["The remaining notes are on the crystal's structure and ground state.", "r²SCAN puts the magnetic metals Cr, Fe and Co too low in energy beside many of their compounds, so one that has been made can seem unstable, most of all where that element is among its competing phases.", "r²SCAN can give a metal moments that are too large, or that the real one lacks, and can choose the wrong order."], "values": {"log_moment_slope_with_log_volume": 6.84, "hydrostatic_bulk_modulus_GPa": 174}, "structure": {"cell": {"a": 3.164, "c": 6.355}, "sites": [["Nb", "2g", 0, 0, 0.2537], ["Mo", "1c", 0.5, 0.5, 0], ["Cr", "1d", 0.5, 0.5, 0.5]], "relaxed_in": "r²SCAN", "starting_structure": "a calculated one from the Alexandria database"}, "ground_state": {"method": "r²SCAN", "program": "dft", "energy_above_hull_meV_per_atom": 114, "magnetic_order": "antiferromagnetic"}, "notes_on_the_results": {"notes": ["With 2% less and more volume (steps of 0.02 in ln V), and the shape and atoms relaxed, in the same magnetic order, the pressure changes by +3.67 and −3.30 GPa, which is a bulk modulus of 174 GPa. Each 1% of volume changes a by 0.33% and c by 0.34%.", "The integral of the spin density's size, which is 0.59 μB per atom, changes by −14.02% when squeezed and by +13.36% when stretched, so d ln m/d ln V is 6.84."]}, "run_times": {"this_property": ["r²SCAN relaxation in a fixed cell, 5 runs (8 atoms, 676 k-points, spin-polarised): from 19 s (1 step) to 57 s (3 steps) on 16 vCPUs (Intel Xeon), summing to 2.7 min."]}}